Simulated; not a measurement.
{"material": "Hf0.5Zr0.5O2 with Al on 6.25% of the cation sites and H on 3.12% of the anion sites, stress-free", "series": ["Hf0.5Zr0.5O2 with 2 Al on cation sites and 2 X on anion sites, in a cell of 32 formula units, stress-free: the element X changes", "Hf0.5Zr0.5O2 with n Al on cation sites and n H on anion sites, in a cell of 32 formula units, stress-free: the number n changes", "Fluorite oxides with 2 Al on cation sites and 2 H on anion sites, in a cell of 32 formula units, stress-free: the host changes", "Hf0.5Zr0.5O2 with 2 X on cation sites and 2 H on anion sites, in a cell of 32 formula units, stress-free: the element X changes"], "method": "Plane-wave PAW DFT in our DFT code, with static nuclei, in a neutral periodic cell of 32 formula units, Hf15Zr15Al2O62H2. Structures were searched with the learned potential PET-MAD, which also proposed the steps, and relaxed on r²SCAN+rVV10's forces at the k-point (¼, ¼, ¼). Values in r²SCAN, PBEsol and LDA are each relaxed again in that functional, on its own lattice, and HSE06's are single points on the r²SCAN+rVV10 structures. Energies, gaps and charges are taken on four k-points that include Γ, after a search for lower electronic states, which also tries spin in the main method, and in the others if the gap is narrow. A gap is between the last filled and the first empty level there, a defect's included. The smooth cutoff is centred at 570 eV, or 510 eV in HSE06. The cell's edges are free and its angles held, but for the monoclinic phase's own. The polar phase's long axis is a, its polar and spacer layers alternate along b, and its polar axis is c. Space groups are those of the pure oxides. Each phase was tested for a plateau by relaxing its atoms further, towards 0.001 eV/Å, and then its cell if they moved, and any fall of over 0.5 meV per formula unit was kept. The cations are in one fixed quasi-random arrangement. Coordinations are Hoppe's effective ones, with their weighted bond lengths. PET-MAD tried each compensating vacancy or guest anion on each site in turn, separately in each stress-free phase. The search for the tetragonal phase leans against forms in which Hf and Zr lose their eighth bond, and of two searches for a sevenfold phase, one that keeps it whole is preferred to one that half collapses. Two cells' levels are lined up by the mean electrostatic potential at their O atoms. There is no vibrational, surface or interface energy.", "known_errors": ["The checks against measurements give mean differences, for r²SCAN+rVV10 unless another method is named. Our marks were set beforehand. A value's is in brackets, and changes between compositions or stresses have to be within 50% of their size, with 80% going the right way.", "The polar phase's lattice constants, against measured ones of HfO2 with Ce, Y or Zr and of ZrO2: 0.6% off on 16 values (mark 1%). This met our marks.", "The HSE06 gap, against a film of Hf0.5Zr0.5O2: 6% too high on 1 value (mark 10%). This met our marks.", "The tetragonal phase's energy over the monoclinic's at 0 K, against the heats of that change in hot HfO2 and ZrO2: 28% too high on 2 values (mark 30%); the change is 98% off. This missed our marks.", "Whether the dopants with which one lab found a high remanent polarisation (Y, La, Sr, Ba, Nd, Sm and Er) favour polar over monoclinic HfO2, at 6.25%, more than those with a low one (Al, Ga, In, Mg, Co and Ni): 42 of 42 pairs go the right way. This met our marks. The order within either group wasn't tested.", "Which way HfO2's phases move with more Y, Sr, Ba, Mg or Ce, against experiment: 5 of 6 go the right way. This met our marks. The wrong one is Mg's.", "Other dopants weren't checked, nor the effects of vacancies or strain.", "VASP's r²SCAN+rVV10 differs by 6% on 23 energies (of 36 meV per formula unit on average).", "In undoped crystals, on 33 energies (of 47 meV per formula unit on average), the differences from the RPA are 6% for r²SCAN+rVV10, 33% for r²SCAN, 13% for PBEsol, 35% for LDA and 50% for HSE06.", "A doped cell's stress-free phases are searched twice, the second time harder. So a lower form may remain.", "Another quasi-random arrangement of the dopants changed 84 energies between phases by 24% on average, and 28 meV per formula unit at most."], "doubts": ["Some of these results are doubtful; see the notes after them."], "energy_over_the_polar_phase_meV_per_formula_unit": {"monoclinic (P2₁/c)": {"r²SCAN+rVV10": -29.4, "r²SCAN": -45.3, "PBEsol": -47.5, "LDA": -36.6, "HSE06": -58.0, "methods_agree_on_the_sign": "yes"}, "antipolar orthorhombic (Pbca)": {"r²SCAN+rVV10": -2.5, "r²SCAN": 4.5, "PBEsol": -1.8, "LDA": -5.6, "HSE06": 9.2, "methods_agree_on_the_sign": "no"}, "tetragonal (P4₂/nmc)": {"r²SCAN+rVV10": 14.0, "r²SCAN": 12.4, "PBEsol": 11.8, "LDA": 6.9, "HSE06": 11.8, "methods_agree_on_the_sign": "yes"}, "non-polar orthorhombic (Pbcn)": {"r²SCAN+rVV10": 75.3, "r²SCAN": 39.4, "PBEsol": 75.1, "HSE06": 18.1, "methods_agree_on_the_sign": "yes among these, but there is no value in LDA"}}, "lowest_of_these": {"r²SCAN+rVV10": "monoclinic", "r²SCAN": "monoclinic", "PBEsol": "monoclinic", "LDA": "monoclinic", "HSE06": "monoclinic"}, "r²SCAN+rVV10_over_the_polar_phase_in_two_other_quasi_random_arrangements_searched_once_meV_per_formula_unit": [{"monoclinic": -28.5, "antipolar": -10.0, "tetragonal": 29.1, "Pbcn": 72.8}, {"monoclinic": -30.8, "antipolar": -3.9, "tetragonal": 17.2, "Pbcn": 73.2}], "changes": {"from": "Hf0.5Zr0.5O2, stress-free", "the monoclinic (P2₁/c) phase's energy over the polar phase's, in meV per formula unit": {"r²SCAN+rVV10": 9.5, "r²SCAN": 10.4, "PBEsol": 8.9, "LDA": 7.6, "HSE06": 7.6, "methods_agree_on_the_sign": "yes"}, "the antipolar orthorhombic (Pbca) phase's energy over the polar phase's, in meV per formula unit": {"r²SCAN+rVV10": 14.3, "r²SCAN": 17.5, "PBEsol": 12.2, "LDA": 10.3, "HSE06": 19.7, "methods_agree_on_the_sign": "yes"}, "the tetragonal (P4₂/nmc) phase's energy over the polar phase's, in meV per formula unit": {"r²SCAN+rVV10": -39.9, "r²SCAN": -44.0, "PBEsol": -38.7, "LDA": -32.3, "HSE06": -42.4, "methods_agree_on_the_sign": "yes"}, "the non-polar orthorhombic (Pbcn) phase's energy over the polar phase's, in meV per formula unit": {"r²SCAN+rVV10": -13.0, "r²SCAN": -7.1, "PBEsol": -10.4, "HSE06": -1.4, "methods_agree_on_the_sign": "too close to tell among these, but there is no value in LDA"}, "the polar phase's gap, in eV": {"r²SCAN+rVV10": -0.09, "r²SCAN": -0.08, "PBEsol": -0.12, "LDA": -0.19, "HSE06": -0.2, "methods_agree_on_the_sign": "yes"}, "the polar phase's last filled and first empty levels, in eV": {"HSE06": [0.15, -0.05]}}, "phases": {"polar orthorhombic (Pca2₁)": {"search": "PET-MAD relaxed 171 starts, of which 171 kept this phase, and r²SCAN+rVV10 refined 18.", "r²SCAN+rVV10": {"a_b_c_A": [5.253, 5.013, 5.037], "volume_per_cation_site_A3": 33.15, "by_element": {"Al": {"coordination": 5.3, "bond_A": 1.919, "bader_charge_e": 2.59}, "Hf": {"coordination": 6.6, "bond_A": 2.12, "bader_charge_e": 2.72}, "Zr": {"coordination": 6.6, "bond_A": 2.136, "bader_charge_e": 2.68}, "O": {"coordination": 3.3, "bond_A": 2.113, "bader_charge_e": -1.37}, "H": {"coordination": 2.7, "bond_A": 2.063, "bader_charge_e": -0.62}}, "mean_anion_shifts_from_fluorite_A": {"tetragonal_along_a": 0.374, "polar_along_c": 0.243, "antipolar_along_c": 0.268}, "rms_shift_from_the_pure_phase_A": 0.14}, "r²SCAN": {"a_b_c_A": [5.27, 5.023, 5.051]}, "PBEsol": {"a_b_c_A": [5.242, 5.009, 5.031]}, "LDA": {"a_b_c_A": [5.194, 4.971, 4.989]}, "gap_eV": {"r²SCAN+rVV10": 4.49, "r²SCAN": 4.5, "PBEsol": 3.91, "LDA": 3.86, "HSE06": 5.52}, "lowest_sites_found": [{"what": "H", "bonded_sites": ["Al", "Zr", "Zr"], "nearest_dopant_A": 2.1}, {"what": "H", "bonded_sites": ["Al", "Hf", "Hf", "Hf"], "nearest_dopant_A": 2.2}]}, "monoclinic (P2₁/c)": {"search": "PET-MAD relaxed 171 starts, of which 171 kept this phase, and r²SCAN+rVV10 refined 18.", "r²SCAN+rVV10": {"a_b_c_A": [5.269, 5.117, 5.162], "angles_deg": [90.0, 90.0, 99.6], "volume_per_cation_site_A3": 34.31, "by_element": {"Al": {"coordination": 5.3, "bond_A": 1.934, "bader_charge_e": 2.59}, "Hf": {"coordination": 6.7, "bond_A": 2.122, "bader_charge_e": 2.71}, "Zr": {"coordination": 6.6, "bond_A": 2.131, "bader_charge_e": 2.67}, "O": {"coordination": 3.4, "bond_A": 2.116, "bader_charge_e": -1.37}, "H": {"coordination": 2.2, "bond_A": 2.045, "bader_charge_e": -0.6}}}, "r²SCAN": {"a_b_c_A": [5.298, 5.137, 5.161], "angles_deg": [90.0, 90.0, 99.7]}, "PBEsol": {"a_b_c_A": [5.268, 5.114, 5.156], "angles_deg": [90.0, 90.0, 99.9]}, "LDA": {"a_b_c_A": [5.214, 5.069, 5.123], "angles_deg": [90.0, 90.0, 99.8]}, "gap_eV": {"r²SCAN+rVV10": 4.12, "r²SCAN": 4.15, "PBEsol": 3.55, "LDA": 3.48, "HSE06": 5.1}, "last_filled_and_first_empty_levels'_shifts_from_the_polar_phase_eV": {"HSE06": [0.18, -0.24]}, "lowest_sites_found": [{"what": "H", "bonded_sites": ["Al", "Hf", "Zr"], "nearest_dopant_A": 2.1}, {"what": "H", "bonded_sites": ["Al", "Hf", "Zr"], "nearest_dopant_A": 2.0}]}, "antipolar orthorhombic (Pbca)": {"search": "PET-MAD relaxed 171 starts, of which 171 kept this phase, and r²SCAN+rVV10 refined 18.", "r²SCAN+rVV10": {"a_b_c_A": [5.206, 4.994, 5.028], "volume_per_cation_site_A3": 32.68, "by_element": {"Al": {"coordination": 5.8, "bond_A": 1.969, "bader_charge_e": 2.6}, "Hf": {"coordination": 6.8, "bond_A": 2.13, "bader_charge_e": 2.72}, "Zr": {"coordination": 6.8, "bond_A": 2.137, "bader_charge_e": 2.67}, "H": {"coordination": 3.0, "bond_A": 2.09, "bader_charge_e": -0.62}, "O": {"coordination": 3.4, "bond_A": 2.121, "bader_charge_e": -1.37}}}, "r²SCAN": {"a_b_c_A": [5.215, 5.008, 5.044]}, "PBEsol": {"a_b_c_A": [5.2, 4.989, 5.023]}, "LDA": {"a_b_c_A": [5.161, 4.949, 4.98]}, "gap_eV": {"r²SCAN+rVV10": 4.28, "r²SCAN": 4.28, "PBEsol": 3.75, "LDA": 3.75, "HSE06": 5.38}, "last_filled_and_first_empty_levels'_shifts_from_the_polar_phase_eV": {"HSE06": [-0.1, -0.25]}, "lowest_sites_found": [{"what": "H", "bonded_sites": ["Al", "Zr", "Zr", "Zr"], "nearest_dopant_A": 2.2}, {"what": "H", "bonded_sites": ["Al", "Hf", "Zr", "Zr"], "nearest_dopant_A": 2.2}]}, "tetragonal (P4₂/nmc)": {"search": "PET-MAD relaxed 187 starts, of which 187 kept this phase, and r²SCAN+rVV10 refined 18.", "r²SCAN+rVV10": {"a_b_c_A": [5.202, 5.047, 5.053], "volume_per_cation_site_A3": 33.17, "by_element": {"Al": {"coordination": 4.0, "bond_A": 1.81, "bader_charge_e": 2.59}, "Hf": {"coordination": 6.3, "bond_A": 2.113, "bader_charge_e": 2.72}, "Zr": {"coordination": 6.7, "bond_A": 2.145, "bader_charge_e": 2.69}, "O": {"coordination": 3.1, "bond_A": 2.103, "bader_charge_e": -1.37}, "H": {"coordination": 3.0, "bond_A": 2.134, "bader_charge_e": -0.62}}, "rms_shift_from_the_pure_phase_A": 0.25, "share_of_Hf_and_Zr_with_eight_bonds_of_those_that_vacancies_allow": 0.6}, "r²SCAN": {"a_b_c_A": [5.232, 5.067, 5.068]}, "PBEsol": {"a_b_c_A": [5.192, 5.058, 5.049]}, "LDA": {"a_b_c_A": [5.116, 5.001, 5.003]}, "gap_eV": {"r²SCAN+rVV10": 4.53, "r²SCAN": 4.5, "PBEsol": 3.97, "LDA": 3.97, "HSE06": 5.6}, "last_filled_and_first_empty_levels'_shifts_from_the_polar_phase_eV": {"HSE06": [-0.08, 0.0]}, "lowest_sites_found": [{"what": "H", "bonded_sites": ["Al", "Hf", "Hf", "Hf"], "nearest_dopant_A": 2.4}, {"what": "H", "bonded_sites": ["Al", "Zr", "Zr", "Zr"], "nearest_dopant_A": 2.4}]}, "non-polar orthorhombic (Pbcn)": {"search": "PET-MAD relaxed 171 starts, of which 166 kept this phase, and r²SCAN+rVV10 refined 18.", "r²SCAN+rVV10": {"a_b_c_A": [5.629, 4.942, 5.163], "volume_per_cation_site_A3": 35.9, "by_element": {"Al": {"coordination": 5.2, "bond_A": 1.899, "bader_charge_e": 2.58}, "Hf": {"coordination": 5.8, "bond_A": 2.076, "bader_charge_e": 2.73}, "Zr": {"coordination": 5.7, "bond_A": 2.094, "bader_charge_e": 2.7}, "O": {"coordination": 2.9, "bond_A": 2.068, "bader_charge_e": -1.37}, "H": {"coordination": 2.9, "bond_A": 2.206, "bader_charge_e": -0.67}}}, "r²SCAN": {"a_b_c_A": [5.69, 4.931, 5.192]}, "PBEsol": {"a_b_c_A": [5.643, 4.933, 5.162]}, "gap_eV": {"r²SCAN+rVV10": 4.82, "r²SCAN": 4.78, "PBEsol": 4.23, "HSE06": 5.84}, "last_filled_and_first_empty_levels'_shifts_from_the_polar_phase_eV": {"HSE06": [-0.18, 0.14]}, "lowest_sites_found": [{"what": "H", "bonded_sites": ["Al", "Hf", "Hf"], "nearest_dopant_A": 2.0}, {"what": "H", "bonded_sites": ["Al", "Hf", "Zr"], "nearest_dopant_A": 2.0}]}}, "r²SCAN+rVV10_structure_of_the_polar_phase": {"cell_A": [[10.505, 0.0, 0.0], [0.0, 10.025, 0.0], [0.0, 0.0, 10.074]], "fractional_positions": {"Al": "0.0157 0.0013 0.0151; 0.2198 0.4981 0.2691", "Hf": "0.0162 0.0083 0.4986; 0.9837 0.2380 0.7535; 0.0131 0.5047 0.4999; 0.9932 0.7422 0.2504; 0.2646 0.2419 0.4992; 0.2633 0.7346 0.4902; 0.4860 0.2507 0.2539; 0.4798 0.2453 0.7508; 0.5232 0.5136 0.9955; 0.5146 0.5085 0.4955; 0.4873 0.7397 0.2479; 0.7279 0.0074 0.7467; 0.7611 0.2429 0.9976; 0.7663 0.2406 0.4983; 0.7739 0.7497 0.9991", "Zr": "0.9858 0.2358 0.2410; 0.0212 0.5049 0.0038; 0.9853 0.7469 0.7523; 0.2360 0.0081 0.2462; 0.2318 0.0081 0.7506; 0.2679 0.2576 0.0184; 0.2324 0.5086 0.7439; 0.2692 0.7314 0.0054; 0.5102 0.0101 0.0007; 0.5129 0.0096 0.4967; 0.4803 0.7414 0.7438; 0.7352 0.0078 0.2440; 0.7398 0.5084 0.2481; 0.7361 0.5115 0.7466; 0.7660 0.7424 0.4971", "O": "0.1342 0.1364 0.1190; 0.1157 0.1423 0.3738; 0.1334 0.1465 0.6268; 0.0781 0.0999 0.8742; 0.0746 0.4015 0.1805; 0.1824 0.4081 0.4291; 0.0638 0.4061 0.6781; 0.1783 0.4006 0.9174; 0.1553 0.6231 0.1339; 0.1141 0.6356 0.3740; 0.1323 0.6433 0.6233; 0.1175 0.6469 0.8807; 0.0768 0.8968 0.1522; 0.1767 0.9018 0.4162; 0.0698 0.9057 0.6689; 0.3886 0.1170 0.1310; 0.3645 0.1057 0.3768; 0.3829 0.1053 0.6287; 0.3499 0.1145 0.8821; 0.3175 0.3593 0.1896; 0.4349 0.3367 0.4355; 0.3158 0.3410 0.6768; 0.4354 0.3446 0.9315; 0.4065 0.6242 0.1087; 0.3572 0.5988 0.3576; 0.3812 0.6051 0.6148; 0.3670 0.6033 0.8683; 0.3246 0.8483 0.1710; 0.4305 0.8364 0.4268; 0.3135 0.8406 0.6713; 0.4270 0.8488 0.9176; 0.6355 0.1478 0.1250; 0.6165 0.1459 0.3736; 0.6320 0.1467 0.6241; 0.6098 0.1451 0.8743; 0.5704 0.4129 0.1769; 0.6824 0.4081 0.4291; 0.5644 0.4124 0.6804; 0.6882 0.4128 0.9277; 0.6488 0.6448 0.1224; 0.6153 0.6421 0.3717; 0.6317 0.6443 0.6203; 0.6184 0.6519 0.8724; 0.5693 0.9085 0.1750; 0.6811 0.9099 0.4265; 0.5674 0.9111 0.6774; 0.6864 0.9174 0.9302; 0.8885 0.0980 0.1013; 0.8668 0.1036 0.3705; 0.8827 0.1008 0.6293; 0.8192 0.3372 0.1747; 0.9311 0.3383 0.4255; 0.8171 0.3390 0.6779; 0.9343 0.3327 0.9309; 0.8972 0.6100 0.1263; 0.8673 0.6057 0.3754; 0.8841 0.6066 0.6254; 0.8683 0.6109 0.8776; 0.8227 0.8398 0.1810; 0.9338 0.8421 0.4248; 0.8150 0.8406 0.6792; 0.9376 0.8615 0.9266", "H": "0.1916 0.8949 0.9144; 0.8390 0.1313 0.8574"}}, "notes_on_the_results": {"doubts": ["The cell that is listed as tetragonal is so only on average. It has distorted with the cell's own period, and only 60% of the Hf and Zr that could have eight bonds keep them. An undistorted tetragonal phase would lie higher.", "In LDA, the Pbcn phase relaxed to a structure nearer to the tetragonal phase. It ended 0.27 Å rms from the pure tetragonal phase, with 0 atoms over 0.7 Å from its sites, and 10% of the way to the antipolar phase."]}, "run_times": ["one phase's search with PET-MAD, and its r²SCAN+rVV10 relaxations in our DFT code, 20 runs (96 atoms): 764 to 5,485 s each on 8 vCPUs (AMD EPYC, AMD EPYC 9755, Intel Xeon).", "tighter r²SCAN+rVV10 relaxations of the phases in our DFT code, 15 runs (96 atoms): 50 to 159 s each on 8 vCPUs (AMD EPYC 9755, Intel Xeon 6975P-C).", "r²SCAN+rVV10 single points in our DFT code, with a search for lower electronic states and Bader charges (96 atoms): 2,358 s on 8 vCPUs (AMD EPYC 9755).", "the phases, bands and saddle relaxed again in r²SCAN, in our DFT code, with steps from PET-MAD (96 atoms): 2,163 s on 8 vCPUs (AMD EPYC 9755).", "tighter r²SCAN relaxations of the phases in our DFT code (96 atoms): 319 s on 8 vCPUs (AMD EPYC 9755).", "r²SCAN single points in our DFT code, with a search for lower electronic states (96 atoms): 974 s on 8 vCPUs (AMD EPYC 9755).", "the phases, bands and saddle relaxed again in PBEsol, in our DFT code, with steps from PET-MAD (96 atoms): 1,396 s on 8 vCPUs (AMD EPYC 9755).", "tighter PBEsol relaxations of the phases in our DFT code (96 atoms): 192 s on 8 vCPUs (AMD EPYC 9755).", "PBEsol single points in our DFT code, with a search for lower electronic states (96 atoms): 269 s on 8 vCPUs (AMD EPYC 9755).", "the phases, bands and saddle relaxed again in LDA, in our DFT code, with steps from PET-MAD (96 atoms): 2,562 s on 8 vCPUs (AMD EPYC 9755).", "tighter LDA relaxations of the phases in our DFT code (96 atoms): 180 s on 8 vCPUs (AMD EPYC 9755).", "LDA single points in our DFT code, with a search for lower electronic states (96 atoms): 190 s on 8 vCPUs (AMD EPYC 9755).", "HSE06 single points in our DFT code, with a search for lower electronic states, 2 runs (96 atoms): 44 to 73 s each on one H100.", "r²SCAN+rVV10 single points in our DFT code, with a search for lower electronic states, 2 runs (96 atoms): 295 to 355 s each on 8 vCPUs (AMD EPYC 9755)."]}